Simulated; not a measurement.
{"formula": "ZnHfN2", "space_group": "I4_1/amd", "property": "Seebeck coefficient against doping and temperature", "of": {"carriers": "electrons"}, "method": {"name": "Boltzmann equation at a constant relaxation time, on r²SCAN's bands with spin–orbit coupling", "program": "The DFT code and BoltzTraP2 26.3.1", "known_error": "In our only tests with gaps over 1 eV in r²SCAN, on three oxides and TiCoSb, whose gaps reach 2.2 eV, it fell short of all 14 measured coefficients, typically by a third."}, "notes": ["BoltzTraP2 interpolated the bands from 180 k-points that symmetry leaves distinct, and misses further points near the edges by about 1 meV.", "Each mass is that of one parabolic band with as many electrons and the same conductivity or Seebeck coefficient.", "The values without an axis are for grains of all orientations side by side.", "While one sign of carrier conducts, the coefficient depends on how the relaxation time changes with energy, and not on its length. The second set of values has scattering in proportion to the density of states, which in doped crystals missed measurements by more, nearly always falling short, and sometimes had the wrong sign.", "The highest power factor is sought among the dopings of 10¹⁷ to 10²¹ per cm³ that give the coefficient the carriers' own sign, and leave the Fermi level within 0.5 eV of the gap.", "Doping only moves the Fermi level in the static crystal's bands, which is crude at 10²¹ per cm³. Phonon drag and polarons are left out, and whether the crystal can be so doped or so heated isn't calculated.", "The remaining notes are on the crystal's structure and ground state.", "The gap in r²SCAN is typically 20 to 30% too narrow, by our tests."], "structure": {"origin_choice": 2, "cell": {"a": 4.351, "c": 9.585}, "sites": [["Zn", "4a", 0, 0.75, 0.125], ["Hf", "4b", 0, 0.25, 0.375], ["N", "8e", 0, 0.25, 0.1445]], "relaxed_in": "r²SCAN", "starting_structure": "a calculated one from the Alexandria database"}, "values": {"net_doping_per_cm3": [1e+18, 1e+19, 1e+20, 1e+21], "seebeck_coefficient_microvolt_per_K": {"300 K": [-436, -244, -87, -19], "600 K": [-528, -332, -151, -44], "900 K": [-583, -386, -198, -74]}, "seebeck_coefficient_with_scattering_by_density_of_states_microvolt_per_K": {"300 K": [-374, -190, -56, 7], "600 K": [-472, -277, -107, 11], "900 K": [-525, -328, -144, 2]}, "seebeck_coefficient_by_axis_microvolt_per_K": {"a": {"300 K": [-429, -238, -85, -19], "600 K": [-524, -328, -149, -46], "900 K": [-581, -384, -197, -77]}, "c": {"300 K": [-470, -271, -93, -17], "600 K": [-545, -347, -157, -39], "900 K": [-592, -394, -202, -65]}}, "conductivity_over_relaxation_time_1e18_per_ohm_m_s": {"300 K": [0.073, 0.74, 7.3, 54], "600 K": [0.072, 0.72, 7.0, 52], "900 K": [0.069, 0.69, 6.7, 48]}, "conductivity_over_relaxation_time_by_axis_1e18_per_ohm_m_s": {"a": {"300 K": [0.092, 0.91, 8.5, 63], "600 K": [0.086, 0.86, 8.2, 60], "900 K": [0.081, 0.81, 7.8, 56]}, "c": {"300 K": [0.036, 0.39, 4.8, 37], "600 K": [0.044, 0.44, 4.6, 35], "900 K": [0.044, 0.44, 4.4, 32]}}, "undoped_seebeck_coefficient_microvolt_per_K": {"900 K": -177}, "undoped_seebeck_coefficient_with_scattering_by_density_of_states_microvolt_per_K": {"900 K": -666}, "undoped_seebeck_coefficient_by_axis_microvolt_per_K": {"a": {"900 K": -93}, "c": {"900 K": -611}}, "undoped_conductivity_over_relaxation_time_1e18_per_ohm_m_s": {"900 K": 0.0012}, "undoped_conductivity_over_relaxation_time_by_axis_1e18_per_ohm_m_s": {"a": {"900 K": 0.0015}, "c": {"900 K": 0.00058}}, "undoped_carriers_of_each_sign_per_cm3": {"900 K": 1.1e+16}, "fermi_level_above_the_conduction_band_bottom_eV": {"300 K": [-0.06, 0.0, 0.12, 0.49], "600 K": [-0.18, -0.06, 0.1, 0.46], "900 K": [-0.33, -0.15, 0.06, 0.43]}, "conductivity_mass_in_electron_masses": {"300 K": [0.38, 0.38, 0.39, 0.52], "600 K": [0.39, 0.39, 0.4, 0.55], "900 K": [0.41, 0.41, 0.42, 0.59]}, "seebeck_mass_in_electron_masses": {"300 K": [0.64, 0.64, 0.66, 0.62], "600 K": [0.65, 0.66, 0.66, 0.74], "900 K": [0.67, 0.67, 0.68, 0.85]}, "highest_power_factor_over_relaxation_time_1e10_W_per_m_K2_s": {"300 K": 5.9, "600 K": 16, "900 K": 29}, "doping_at_that_power_factor_per_cm3": {"300 K": 5e+19, "600 K": 1e+20, "900 K": 2e+20}, "seebeck_coefficient_at_that_power_factor_microvolt_per_K": {"300 K": -131, "600 K": -138, "900 K": -137}, "gap_of_these_bands_eV": 1.48}, "ground_state": {"method": "r²SCAN", "program": "dft", "energy_above_hull_meV_per_atom": 64, "magnetic_order": "none"}, "notes_on_the_results": {"notes": ["The bands have a gap of 1.48 eV, against a gap of 1.47 eV without spin–orbit coupling.", "Within 0.3 eV of their bottom, the conduction bands have minima at Γ (one valley) and at Γ (one valley, 0.03 eV higher).", "The undoped values hang on the gap, and the coefficient above all on the assumption that electrons and holes have the same relaxation time. At 900 K they hold only for a perfect crystal, since a real one's defects can outnumber so few carriers. At 300 and 600 K the gap is too wide for the sums to give them.", "The remaining notes are on the crystal's structure and ground state.", "The crystal lies 64 meV per atom above another structure of this formula, one from the Materials Project in space group P3m1."]}, "run_times": {"this_property": ["r²SCAN+SOC single point with band energies, 3 runs (8 atoms, 128 k-points): from 7 s (bands at 48 k-points) to 13 s (bands at 94 k-points) on 16 vCPUs (AMD EPYC), summing to 29 s.", "r²SCAN+SOC single point with band energies (8 atoms, 128 k-points, bands at 3 k-points): 12 s on 4 vCPUs (AMD EPYC).", "BoltzTraP2, band interpolation and Boltzmann transport (8 atoms, 9 bands, 180 irreducible k-points): 12 s on 4 vCPUs (Intel Xeon).", "BoltzTraP2, band interpolation and search for valleys (8 atoms, 9 bands, 180 irreducible k-points): 9 s on 4 vCPUs (Intel Xeon).", "Together these used 9.9 vCPU-minutes."]}}